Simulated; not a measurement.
{"formula": "SrAu2InAl", "space_group": "P4/nmm", "property": "Bader charges", "method": {"name": "r²SCAN, with Bader's analysis of the density", "program": "our DFT code", "known_error": "In our tests on over 100 crystals, our DFT code's and VASP's mean charges of an element differed by 0.01 e in the median, and by about 0.3 e at most, in perchlorates, where our DFT code's match a calculation with all the electrons."}, "notes": ["Sites are numbered by element in the order of the structure's list, and are given only where an element's atoms differ by 0.05 e or more.", "A Bader charge is not an oxidation state: in a salt it's usually smaller, and in an alloy it also counts how the atoms share the space.", "Our own script averages the atoms' charges, and gives any maximum of the density on a bond between two like atoms of a non-metal or metalloid to those atoms.", "Electrons between the atoms, as in an electride, count as an atom's unless the density has a maximum there.", "The values leave out spin–orbit coupling."], "structure": {"origin_choice": 2, "cell": {"a": 4.581, "c": 10.913}, "sites": [["Sr", "2c", 0.25, 0.25, 0.2398], ["Au", "2a", 0.75, 0.25, 0], ["Au", "2c", 0.25, 0.25, 0.6575], ["In", "2b", 0.75, 0.25, 0.5], ["Al", "2c", 0.25, 0.25, 0.8881]], "relaxed_in": "r²SCAN", "starting_structure": "a calculated one from the Open Quantum Materials Database"}, "values": {"mean_charges_e": {"Sr": 1.44, "Au": -1.69, "In": 0.25, "Al": 1.68}, "charges_of_unlike_sites_e": {"Au1": -1.77, "Au2": -1.6}, "mean_basin_volumes_Å3": {"Sr": 19.2, "Au": 31.6, "In": 23.1, "Al": 9.0}}, "ground_state": {"method": "r²SCAN", "program": "our DFT code", "energy_above_hull_meV_per_atom": 0, "magnetic_order": "none"}, "run_times": {"this_property": ["Our DFT code, r²SCAN single point with Bader charges (10 atoms, 384 k-points): 34 s on 4 vCPUs (AMD EPYC)."]}}